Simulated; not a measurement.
{"formula": "Ba2ZnMoO6", "space_group": "Fm-3m", "property": "point defect", "of": {"defect": "Zn on Ba's site"}, "method": {"name": "DD-RSH-CAM supercell at one k-point, with the atoms held where r²SCAN left them after a search in PBEsol, and corrected for its size", "program": "VASP 6.6.1, with our DFT code for the band gap and the permittivities, and pydefect 0.10.1 for the correction", "known_error": "This sort of defect wasn't checked systematically, but donors' levels deeper than 0.1 eV were 0.4 eV from measured ones on average, and anion vacancies' 0.2 eV."}, "notes": ["VASP then ran DD-RSH-CAM on six of the defect's structures and on the perfect cell, with the atoms held. Those are the states that were stable in r²SCAN or might become so, and the hybrid hasn't tested any other charge. The valence-band top is the perfect cell's highest level, moved by r²SCAN's step from its k-point to the true top, and the gap of 4.5 eV is DD-RSH-CAM's by our DFT code. DD-RSH-CAM's share of exact exchange falls from 100% at short range to 20% at long range, which is the inverse of the crystal's electronic permittivity, and is half way between at 0.3 Å. Where a band edge is made of d levels whose shell isn't full, DD-RSH-CAM's gap can be far too wide: by 1 to 3 eV in the monoxides from MnO to NiO (Liu et al., 2020, J. Phys.: Condens. Matter 32, 015502). In our tests it is 0.7 eV too wide in TiO₂, whose shell is empty, and in LiCoO₂, whose cobalt has no moment, it is 6.5 eV where HSE06 gives 4.2.", "An electron that might trap itself beside it wasn't sought. This Zn has no valence electron left to give once the defect's charge is 0, so at +2 the further holes are on the host's atoms. Only the nearest neighbours are listed, so longer bonds may be left out.", "The remaining notes are on the crystal's structure and ground state.", "The gap in r²SCAN is typically 20 to 30% too narrow, by our tests."], "caution": "Some of these results are doubtful; see the notes after them.", "values": {"host_band_gap_eV": 4.5, "stable_charges": [2, 0, -1], "transition_levels": [{"charges": "+2/0", "above_valence_band_eV": 1.62, "below_conduction_band_eV": 2.89}, {"charges": "0/-1", "above_valence_band_eV": 3.96, "below_conduction_band_eV": 0.54}]}, "structure": {"cell": {"a": 8.111}, "sites": [["Ba", "8c", 0.25, 0.25, 0.25], ["Zn", "4a", 0, 0, 0], ["Mo", "4b", 0.5, 0.5, 0.5], ["O", "24e", 0.2626, 0, 0]], "relaxed_in": "r²SCAN", "starting_structure": "a calculated one from the Materials Cloud three-dimensional crystals database, as copied in the data set Massive Atomic Diversity"}, "ground_state": {"method": "r²SCAN", "program": "our DFT code", "energy_above_hull_meV_per_atom": 0, "magnetic_order": "none"}, "notes_on_the_results": {"notes": ["Charges from +2 to −2 were calculated, in a supercell of 60 atoms whose images lie 9.9 Å apart. There, at one mean-value k-point, away from Γ, VASP relaxed 19 defect structures with PBEsol, and then, with r²SCAN, the best at each charge that the defect held. A relaxation stops, often at its first step in the second functional, once it is predicted to gain under 4 meV more in the first or 8 meV in the second, and that gain is counted. One that runs out of steps may have up to 50 meV left. The size correction (after Kumagai and Oba) uses a static permittivity of 39.", "As the Fermi level rises through the gap, the defect's charge goes from +2 to 0, then −1. (+2/0) lies 1.62 eV above the valence-band top and 2.89 eV below the conduction-band bottom. It takes more than one electron at once (negative U), and there the charge +1 lies 0.55 eV higher. (0/−1) lies 3.96 eV above the valence-band top and 0.54 eV below the conduction-band bottom.", "Counting from the valence-band top, the study from r²SCAN's energies, in HSE06's gap of 3.6 eV, has (+2/+1) at 0.64 eV; (+1/0) at 0.95 eV. That puts (+2/+1) 2.98 eV and (+1/0) 2.67 eV below HSE06's conduction-band bottom.", "At a charge of 0, it has 4 O at 2.05 Å, where Ba had 12 O at 2.87 Å (of which 8 O are now 3.16 to 3.87 Å away), and lies 1.2 Å off the site. At a charge of −1, with one unpaired electron and 77% of the atoms' spin on one Mo, it has 4 O at 2.06 Å, where Ba had 12 O at 2.87 Å (of which 8 O are now 3.14 to 3.85 Å away), and lies 1.2 Å off the site. At a charge of +2, it has 9 O at 2.00 to 3.06 Å, where Ba had 12 O at 2.87 Å (of which 3 O are now 3.10 to 3.90 Å away), and lies 1.0 Å off the site, and one O atom has moved 1.6 Å towards the defect's site, and two O have formed a bond of 1.49 Å.", "At a charge of −1, DD-RSH-CAM leaves a force of 1.6 eV/Å, net of any in the perfect cell, on an atom, so that state might gain up to some tenths of an eV by relaxing.", "In the study in r²SCAN, the last electron at a charge of −1 is bound hardly more deeply, if at all, than one that traps itself in the perfect crystal, which gains 0.36 eV with its self-interaction avoided. So it may belong or pass to the host, and that charge may not be stable."]}, "run_times": {"this_property": ["Our DFT code, r²SCAN DFPT permittivity and Born charges with their ground state (10 atoms, 5×5×5 k-mesh, further k-points of its own for the field's response): 23 s on 4 vCPUs (AMD EPYC).", "Our DFT code, RPA@r²SCAN dielectric matrix at one q-point with its ground state (10 atoms, 4 k-points, 1,197 empty bands, 150 eV screening cutoff): 13 s on 16 vCPUs (AMD EPYC).", "Our DFT code, DD-RSH-CAM single point (10 atoms, 4×4×4 k-mesh): 17 s on 16 vCPUs (AMD EPYC).", "Our DFT code, DD-RSH-CAM's screened stand-in single point with band energies (10 atoms, 4×4×4 k-mesh, bands at 2 k-points): 28 s on 16 vCPUs (AMD EPYC).", "Our DFT code, r²SCAN single point (10 atoms, 4×4×4 k-mesh): 4 s on 4 vCPUs (Intel Xeon 6975P-C).", "Our DFT code, HSE06 single point with band energies (10 atoms, 4×4×4 k-mesh, bands at 2 k-points): 24 s on 16 vCPUs (AMD EPYC).", "Our DFT code, r²SCAN single point with band energies (10 atoms, 5×5×5 k-mesh, bands at 4 k-points): 4 s on 4 vCPUs (AMD EPYC).", "Our DFT code, r²SCAN DFPT Γ-point phonons, permittivity and Born charges with their ground state (10 atoms, 5×5×5 k-mesh, further k-points of its own for the field's response): 19 s on 16 vCPUs (AMD EPYC).", "pydefect, finite-size charge corrections, 37 runs: 2 to 4 s each on 4 vCPUs, summing to 92 s.", "Its runs, timed or not, include those on the perfect crystal, and the semilocal search for the defect's structures."]}}